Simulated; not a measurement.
{"material": "amorphous Si₇₂Al₁₉B₉ oxynitride with 65% N", "family": "silicate glasses and oxynitrides", "design": {"base": "Si", "second": "Al", "second_percent": 19, "third": "B", "third_percent": 9, "fourth": null, "fourth_percent": 0, "nitrogen": 65}, "nominal_atomic_percent": {"Al": 7.9, "B": 3.74, "N": 37.96, "O": 20.44, "Si": 29.95}, "method": "One cell of this glass, which learned potentials quenched from the melt and DFT then relaxed. One cell's values scatter about the glass's. Springs kept the hot anions from pairing. So fast a quench leaves more disorder than a real glass has, and the composition may really crystallise or unmix. VASP then calculated the cells in r²SCAN+rVV10 at one k-point, without spin. A cell counts as relaxed if no force is over 0.15 eV/Å. A learned potential proposes how the ions follow a strain or a field, and directions in which it slides are pinned. That can leave one cell's modulus a fifth too high. The moduli are Voigt's averages, an upper bound. Neighbours are counted within 1.32 times the cation's usual distance to its three nearest anions, and their means are over the cations. The mean bond length averages each kind of bond's median. The formation energy is from the elements' crystals and molecules, whose runs had their own cutoff and k-meshes, with no correction. The electrons' responses are plain r²SCAN's. The spectrum is of independent electrons on a finer mesh, with the empty bands raised by HSE06's shift. Tauc's line is fitted where α is 30,000 to 200,000 per cm, and no gap is given where it ends well below the cells' lowest transitions. The index is at 633 nm, from ε∞ in a finite field, with that spectrum's dispersion.", "check_against_measurements": {"summary": "Against measurements on dense films and bulk glasses of oxides and oxynitrides, this method's mean error, and its root-mean-square error in a change, were: density 1% low and 5% (45 cases); Young's modulus 18% low and 21% (29 cases); index 1% high and 3% (34 cases); dielectric constant κ 3% low and 37% (76 cases); Tauc gap 13% low and 23% (31 cases, and 1 with no value). Over amorphous materials of all sorts, they were 1% high and 2% for 50 bond lengths, and 1% high and 13% for 53 coordination numbers. No formation energy or thermal conductivity was compared.", "properties": {"density": {"bar": "met", "least_change_taken_as_resolved": "12%"}, "Young's modulus": {"bar": "missed, with an error in a change of 21% (23% among films), against a bar of 11% and 64% for predicting no change", "least_change_taken_as_resolved": "26%"}, "refractive index": {"bar": "missed, with an error in a change of 4.1% among films, against a bar of 3.5% and 19% for predicting no change", "least_change_taken_as_resolved": "7%"}, "dielectric constant κ": {"bar": "missed, with an error in a change of 37% (45% among films), against a bar of 15% and 90% for predicting no change", "least_change_taken_as_resolved": "57%"}, "Tauc gap": {"bar": "missed, with an error in a change of 23%, against a bar of 9% and 39% for predicting no change", "least_change_taken_as_resolved": "26%"}, "mean bond length": {"bar": "missed, with an error in a change of 2.7% among films, against a bar of 2% and 22% for predicting no change", "least_change_taken_as_resolved": "4%"}, "mean coordination number": {"bar": "missed, with an error in a change of 13% (15% among films), against a bar of 10% and 69% for predicting no change", "least_change_taken_as_resolved": "17%"}}}, "caution": "Some of these results are doubtful; see the notes after them.", "atoms_in_the_cell": {"Al": 8, "B": 4, "N": 38, "O": 21, "Si": 30}, "density_g_per_cm3": 2.742, "youngs_modulus_gpa": 158.609, "mean_coordination": 3.833, "mean_bond_length_angstrom": 1.716, "formation_energy_ev_per_atom": -1.674, "bulk_modulus_gpa": 117.078, "shear_modulus_gpa": 62.238, "failures": [], "structure_from_the_learned_potential": {"cubic_cell_side_angstrom": 10.634, "positions_angstrom": {"Al": [[5.78, 6.8, 5.911], [7.549, 7.72, 0.432], [7.676, 5.872, 8.633], [6.463, 9.67, 5.301], [6.957, 5.075, 1.242], [4.772, 3.607, 10.362], [3.717, 4.296, 4.786], [4.591, 10.061, 2.973]], "B": [[4.974, 3.515, 2.557], [4.598, 0.578, 0.488], [5.324, 8.302, 8.794], [6.95, 6.974, 3.31]], "N": [[3.978, 0.651, 4.23], [7.841, 1.411, 2.413], [5.364, 0.374, 1.597], [3.178, 4.489, 0.045], [1.972, 1.145, 8.715], [2.366, 7.53, 5.919], [8.079, 3.032, 4.94], [6.588, 8.26, 9.29], [4.677, 5.404, 5.822], [1.124, 3.882, 8.755], [1.764, 8.042, 0.689], [8.913, 4.482, 8.563], [5.529, 3.992, 1.319], [7.346, 2.232, 7.543], [5.123, 3.761, 8.5], [8.718, 7.214, 7.86], [3.57, 8.781, 2.231], [6.478, 0.851, 5.398], [0.404, 6.024, 7.148], [0.01, 10.165, 7.542], [2.126, 4.443, 5.645], [3.811, 10.224, 10.335], [7.786, 9.219, 6.483], [10.215, 8.293, 5.544], [10.615, 3.631, 4.095], [4.172, 8.295, 8.186], [9.86, 1.803, 8.835], [2.795, 10.131, 6.561], [0.733, 5.972, 9.796], [3.084, 5.636, 8.038], [3.627, 3.755, 2.995], [7.792, 9.534, 1.12], [7.039, 6.769, 2.032], [7.676, 2.649, 10.349], [5.738, 2.845, 3.601], [1.51, 9.929, 4.208], [1.587, 1.581, 5.881], [9.533, 7.851, 0.395]], "O": [[4.777, 1.039, 8.093], [4.74, 2.646, 6.087], [10.2, 9.919, 2.36], [6.151, 6.09, 7.613], [10.281, 3.43, 6.458], [1.904, 0.036, 1.419], [5.036, 8.529, 5.737], [10.013, 2.611, 1.331], [8.01, 3.875, 2.265], [9.163, 0.644, 5.684], [1.249, 7.461, 3.413], [8.384, 9.999, 8.861], [6.342, 9.706, 3.466], [4.275, 1.821, 10.434], [6.875, 7.098, 4.576], [10.304, 10.371, 10.467], [9.032, 5.658, 5.477], [1.264, 4.131, 1.818], [3.06, 6.103, 2.216], [7.336, 5.949, 10.365], [1.007, 1.607, 3.04]], "Si": [[9.393, 4.082, 5.204], [0.949, 0.026, 2.737], [9.464, 9.485, 0.964], [2.415, 7.541, 2.268], [8.391, 2.85, 8.857], [5.183, 1.72, 4.778], [7.404, 2.759, 3.405], [2.816, 4.581, 1.732], [7.799, 8.657, 8.106], [3.547, 8.592, 6.677], [1.48, 0.374, 7.196], [0.365, 3.03, 2.57], [2.554, 0.365, 5.065], [9.705, 6.851, 6.469], [2.785, 9.44, 0.828], [7.862, 1.647, 5.972], [1.179, 8.307, 4.817], [9.806, 0.072, 8.962], [2.047, 5.898, 6.61], [9.45, 9.739, 6.234], [2.234, 5.071, 9.439], [4.685, 5.14, 7.538], [3.606, 0.848, 9.191], [0.989, 3.182, 5.503], [0.403, 7.33, 0.015], [8.401, 2.502, 1.164], [0.787, 2.33, 8.906], [10.499, 5.081, 8.505], [6.947, 10.601, 2.079], [5.58, 2.398, 7.569]]}}, "structure_relaxed_by_dft": {"cubic_cell_side_angstrom": 10.606, "positions_angstrom": {"Al": [[5.763, 6.785, 5.889], [7.51, 7.699, 0.439], [7.648, 5.857, 8.612], [6.45, 9.64, 5.289], [6.925, 5.07, 1.248], [4.764, 3.604, 10.323], [3.711, 4.258, 4.761], [4.588, 10.024, 2.973]], "B": [[4.951, 3.488, 2.545], [4.599, 0.581, 0.49], [5.274, 8.287, 8.801], [6.948, 6.993, 3.315]], "N": [[3.97, 0.641, 4.22], [7.838, 1.411, 2.411], [5.354, 0.391, 1.607], [3.167, 4.484, 0.037], [1.966, 1.135, 8.71], [2.361, 7.515, 5.893], [8.047, 3.042, 4.934], [6.548, 8.253, 9.267], [4.675, 5.379, 5.782], [1.122, 3.862, 8.726], [1.767, 7.995, 0.7], [8.876, 4.468, 8.534], [5.499, 3.993, 1.32], [7.332, 2.211, 7.52], [5.119, 3.748, 8.468], [8.693, 7.203, 7.85], [3.585, 8.741, 2.226], [6.473, 0.851, 5.367], [0.4, 6.01, 7.111], [10.604, 10.139, 7.523], [2.125, 4.42, 5.621], [3.82, 10.184, 10.312], [7.767, 9.217, 6.48], [10.182, 8.277, 5.52], [10.576, 3.625, 4.076], [4.117, 8.263, 8.197], [9.828, 1.793, 8.833], [2.78, 10.106, 6.553], [0.729, 5.972, 9.734], [3.078, 5.611, 7.997], [3.595, 3.693, 2.982], [7.768, 9.508, 1.111], [7.003, 6.76, 2.038], [7.633, 2.641, 10.32], [5.727, 2.84, 3.591], [1.516, 9.9, 4.184], [1.579, 1.577, 5.868], [9.502, 7.806, 0.428]], "O": [[4.779, 1.016, 8.064], [4.715, 2.638, 6.065], [10.166, 9.909, 2.361], [6.133, 6.081, 7.587], [10.244, 3.429, 6.443], [1.91, 0.023, 1.407], [5.022, 8.511, 5.75], [9.996, 2.62, 1.292], [7.989, 3.878, 2.249], [9.153, 0.648, 5.639], [1.251, 7.418, 3.4], [8.344, 9.985, 8.86], [6.34, 9.664, 3.459], [4.264, 1.824, 10.399], [6.876, 7.123, 4.583], [10.294, 10.308, 10.437], [8.991, 5.654, 5.457], [1.245, 4.179, 1.806], [3.113, 6.076, 2.227], [7.296, 5.933, 10.338], [1.021, 1.625, 3.008]], "Si": [[9.362, 4.081, 5.187], [0.952, 0.038, 2.726], [9.438, 9.445, 0.971], [2.435, 7.499, 2.273], [8.365, 2.837, 8.834], [5.174, 1.711, 4.759], [7.391, 2.756, 3.398], [2.821, 4.562, 1.725], [7.772, 8.646, 8.096], [3.524, 8.567, 6.679], [1.467, 0.382, 7.186], [0.365, 3.048, 2.544], [2.546, 0.367, 5.055], [9.669, 6.843, 6.45], [2.792, 9.391, 0.826], [7.851, 1.646, 5.95], [1.174, 8.286, 4.794], [9.775, 0.068, 8.945], [2.041, 5.879, 6.572], [9.428, 9.719, 6.21], [2.225, 5.055, 9.399], [4.674, 5.117, 7.5], [3.603, 0.828, 9.162], [0.981, 3.172, 5.488], [0.398, 7.286, 0.038], [8.38, 2.499, 1.155], [0.783, 2.316, 8.952], [10.463, 5.058, 8.459], [6.935, 10.578, 2.074], [5.57, 2.382, 7.543]]}}, "notes_on_the_results": {"known_limit": "Over the 6 cells of amorphous Si₇₂Al₁₉B₉ oxynitride with 65% N, 2 of the 23 B atoms have only two neighbours. The learned potential's fast quench often leaves such atoms, so boron's coordination here, and the properties that depend on it, needn't be a real glass's."}, "run_times": ["melt and quench on the learned potential PET-MAD-S 1.6 (with VASP's single points, to correct its pressure), 6 runs (101 to 103 atoms): 5,197 to 7,774 s each on 4 vCPUs (AMD EPYC).", "r²SCAN+rVV10 relaxation in VASP, 6 runs (101 to 103 atoms): 205 to 493 s each on 16 vCPUs (AMD EPYC, Intel Xeon).", "r²SCAN response to a field in VASP, 4 runs (101 atoms): 364 to 799 s each on 16 vCPUs (AMD EPYC, Intel Xeon).", "r²SCAN+rVV10 force constants in VASP, 4 runs (101 atoms): 361 to 747 s each on 16 vCPUs (AMD EPYC, Intel Xeon).", "r²SCAN+rVV10 elastic constants in VASP, 6 runs (101 to 103 atoms): 484 to 792 s each on 16 vCPUs (AMD EPYC, Intel Xeon).", "HSE06 levels in VASP, 4 runs (101 atoms): 72 to 131 s each on 16 vCPUs (AMD EPYC, Intel Xeon).", "r²SCAN optical spectrum in VASP, 4 runs (101 atoms): 429 to 591 s each on 16 vCPUs (AMD EPYC, Intel Xeon)."]}